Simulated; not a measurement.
{"series": "A metal's adatom takes a ligand from the terrace and desorbs (the metal and its face: Ru on Ru(10-10); the element that it takes: Cl; its other ligands, which are O atoms: 1; the atoms of that element on the cell's terrace: 4)", "what_changes": "the atoms of that element that it already has", "about": "These values are gathered from the members' own records, and the series may have further members that aren't given here. A pair of members is compared in the methods that have both. The methods disagree on it if two put it in opposite orders, each by more than any stated margin, and it's otherwise too close to tell if one is within that margin. Signs are counted likewise. A percentage is null where the mean size is within the margin. Agreement between methods doesn't show that they're right.", "quantities": [{"quantity": "the barrier to the ligand's uptake, from the lowest earlier minimum, in eV", "methods_and_checks": [{"for": ["0"], "about": "Plane-wave PAW DFT on slabs in the DFT code, with no zero-point terms. A learned potential proposed the structures, r²SCAN+rVV10 converged them, and any other method is a single point on those. This sort of step hasn't been checked against measurements. In a related check of 14 measured bonds of H, O, Cl and I atoms to metals, r²SCAN+rVV10 overbound by a mean 12% (28% in the four with a halogen), where RPBE erred by 5%. The methods' agreement is therefore also counted without them. Each member's path starts from just one arrangement. So a difference of several tenths of an eV, or as much as a barrier itself, may only reflect the side from which the ligand comes, or a missed path."}, {"for": ["1", "2"], "about": "Plane-wave PAW DFT on slabs in the DFT code, with no zero-point terms. A learned potential proposed the structures, r²SCAN+rVV10 converged them, and any other method is a single point on those. This sort of step hasn't been checked against measurements. In a related check of 14 measured bonds of H, O, Cl and I atoms to metals, r²SCAN+rVV10 overbound by a mean 12% (28% in the four with a halogen), where RPBE erred by 5%. RPBE has no dispersion term, so can put a state that dispersion binds, as it does a large adsorbed molecule, far too high. The methods' agreement is therefore also counted without it. Each member's path starts from just one arrangement. So a difference of several tenths of an eV, or as much as a barrier itself, may only reflect the side from which the ligand comes, or a missed path."}], "members": [{"member": "0", "note": "Its own record lists a doubt. The barrier's saddle is that of the approach across the terrace, with the new bond's atoms still 4.6 Å apart. The new bond forms over another saddle than the barrier's, which r²SCAN+rVV10 puts at +0.13 eV from the surface before the step.", "r²SCAN+rVV10": 0.16, "rev-vdW-DF2": 0.18}, {"member": "1", "note": "Its own record lists a doubt.", "r²SCAN+rVV10": 0.25, "rev-vdW-DF2": 0.2, "RPBE": 0.03}, {"member": "2", "note": "Its own record lists a doubt. Its saddle is very loose, or another motion's. At the barrier's saddle another adsorbed Cl moves most.", "r²SCAN+rVV10": 0.23, "rev-vdW-DF2": 0.21, "RPBE": 0.21}]}, {"quantity": "the reaction energy of the ligand's uptake, to the lowest adsorbed product found, in eV", "methods_and_checks": [{"for": ["0"], "about": "Plane-wave PAW DFT on slabs in the DFT code, with no zero-point terms. A learned potential proposed the structures, r²SCAN+rVV10 converged them, and any other method is a single point on those. This sort of step hasn't been checked against measurements. In a related check of 14 measured bonds of H, O, Cl and I atoms to metals, r²SCAN+rVV10 overbound by a mean 12% (28% in the four with a halogen), where RPBE erred by 5%. The methods' agreement is therefore also counted without them."}, {"for": ["1", "2"], "about": "Plane-wave PAW DFT on slabs in the DFT code, with no zero-point terms. A learned potential proposed the structures, r²SCAN+rVV10 converged them, and any other method is a single point on those. This sort of step hasn't been checked against measurements. In a related check of 14 measured bonds of H, O, Cl and I atoms to metals, r²SCAN+rVV10 overbound by a mean 12% (28% in the four with a halogen), where RPBE erred by 5%. RPBE has no dispersion term, so can put a state that dispersion binds, as it does a large adsorbed molecule, far too high. The methods' agreement is therefore also counted without it."}], "members": [{"member": "0", "note": "Its own record lists a doubt.", "r²SCAN+rVV10": -0.79, "rev-vdW-DF2": -0.77, "RPBE": -0.96}, {"member": "1", "note": "Its own record lists a doubt.", "rev-vdW-DF2": 0.12, "RPBE": 0.02}, {"member": "2", "note": "Its own record lists a doubt.", "rev-vdW-DF2": 0.13}]}, {"quantity": "the desorption energy of the lowest adsorbed product found, in eV", "methods_and_checks": [{"for": ["0"], "about": "Plane-wave PAW DFT on slabs in the DFT code, with no zero-point terms. A learned potential proposed the structures, r²SCAN+rVV10 converged them, and any other method is a single point on those. This sort of step hasn't been checked against measurements. In a related check of 14 measured bonds of H, O, Cl and I atoms to metals, r²SCAN+rVV10 overbound by a mean 12% (28% in the four with a halogen), where RPBE erred by 5%. The methods' agreement is therefore also counted without them."}, {"for": ["1", "2"], "about": "Plane-wave PAW DFT on slabs in the DFT code, with no zero-point terms. A learned potential proposed the structures, r²SCAN+rVV10 converged them, and any other method is a single point on those. This sort of step hasn't been checked against measurements. In a related check of 14 measured bonds of H, O, Cl and I atoms to metals, r²SCAN+rVV10 overbound by a mean 12% (28% in the four with a halogen), where RPBE erred by 5%. RPBE has no dispersion term, so can put a state that dispersion binds, as it does a large adsorbed molecule, far too high. The methods' agreement is therefore also counted without it."}], "members": [{"member": "0", "note": "Its own record lists a doubt.", "r²SCAN+rVV10": 6.56, "rev-vdW-DF2": 6.5, "RPBE": 4.59}, {"member": "1", "note": "Its own record lists a doubt.", "r²SCAN+rVV10": 6.25, "rev-vdW-DF2": 5.83, "RPBE": 3.51}, {"member": "2", "note": "Its own record lists a doubt.", "r²SCAN+rVV10": 6.93, "rev-vdW-DF2": 6.34, "RPBE": 3.54}], "agreement": {"margin": 0.03, "all methods but RPBE": {"on_each_member's_sign": {"agree": 3, "disagree": 0}, "on_each_pair's_order": {"agree": 2, "disagree": 1}}, "all methods": {"on_each_member's_sign": {"agree": 3, "disagree": 0}, "on_each_pair's_order": {"agree": 1, "disagree": 1, "too_close_to_tell": 1}}, "rev-vdW-DF2 against r²SCAN+rVV10": {"on_each_member's_sign": {"agree": 3, "disagree": 0}, "on_each_pair's_order": {"agree": 2, "disagree": 1}, "mean_difference": -0.357, "mean_absolute_difference_as_percent_of_the_mean_size": 5.4, "mean_absolute_difference_in_changes_between_members_as_percent_of_their_mean_size": 77.9}, "RPBE against r²SCAN+rVV10": {"on_each_member's_sign": {"agree": 3, "disagree": 0}, "on_each_pair's_order": {"agree": 1, "disagree": 1, "too_close_to_tell": 1}, "mean_difference": -2.7, "mean_absolute_difference_as_percent_of_the_mean_size": 41.0, "mean_absolute_difference_in_changes_between_members_as_percent_of_their_mean_size": 208.8}}}, {"quantity": "the reaction energy, to the product in the gas, in eV", "methods_and_checks": [{"for": ["0"], "about": "Plane-wave PAW DFT on slabs in the DFT code, with no zero-point terms. A learned potential proposed the structures, r²SCAN+rVV10 converged them, and any other method is a single point on those. This sort of step hasn't been checked against measurements. In a related check of 14 measured bonds of H, O, Cl and I atoms to metals, r²SCAN+rVV10 overbound by a mean 12% (28% in the four with a halogen), where RPBE erred by 5%. The methods' agreement is therefore also counted without them."}, {"for": ["1", "2"], "about": "Plane-wave PAW DFT on slabs in the DFT code, with no zero-point terms. A learned potential proposed the structures, r²SCAN+rVV10 converged them, and any other method is a single point on those. This sort of step hasn't been checked against measurements. In a related check of 14 measured bonds of H, O, Cl and I atoms to metals, r²SCAN+rVV10 overbound by a mean 12% (28% in the four with a halogen), where RPBE erred by 5%. RPBE has no dispersion term, so can put a state that dispersion binds, as it does a large adsorbed molecule, far too high. The methods' agreement is therefore also counted without it."}], "members": [{"member": "0", "note": "Its own record lists a doubt.", "r²SCAN+rVV10": 5.76, "rev-vdW-DF2": 5.73, "RPBE": 3.63}, {"member": "1", "note": "Its own record lists a doubt.", "r²SCAN+rVV10": 6.4, "rev-vdW-DF2": 5.95, "RPBE": 3.53}, {"member": "2", "note": "Its own record lists a doubt.", "r²SCAN+rVV10": 7.08, "rev-vdW-DF2": 6.47, "RPBE": 3.69}], "agreement": {"margin": 0.03, "all methods but RPBE": {"on_each_member's_sign": {"agree": 3, "disagree": 0}, "on_each_pair's_order": {"agree": 3, "disagree": 0}}, "all methods": {"on_each_member's_sign": {"agree": 3, "disagree": 0}, "on_each_pair's_order": {"agree": 2, "disagree": 1}}, "rev-vdW-DF2 against r²SCAN+rVV10": {"on_each_member's_sign": {"agree": 3, "disagree": 0}, "on_each_pair's_order": {"agree": 3, "disagree": 0}, "mean_difference": -0.363, "mean_absolute_difference_as_percent_of_the_mean_size": 5.7, "mean_absolute_difference_in_changes_between_members_as_percent_of_their_mean_size": 43.9}, "RPBE against r²SCAN+rVV10": {"on_each_member's_sign": {"agree": 3, "disagree": 0}, "on_each_pair's_order": {"agree": 2, "disagree": 1}, "mean_difference": -2.8, "mean_absolute_difference_as_percent_of_the_mean_size": 43.6, "mean_absolute_difference_in_changes_between_members_as_percent_of_their_mean_size": 95.5}}}]}